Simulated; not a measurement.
{"formula": "CsEuBr3", "space_group": "Pnma", "property": "surface energy and band edges", "of": {"face": "(1 0 0)", "termination": "2 Br, with Cs at 1.16 Å beneath it as cut"}, "method": {"name": "r²SCAN+rVV10 on a slab, with HSE06 for the band edges that are marked so", "program": "our DFT code", "known_error": "Magnets with a gap are untested, and on ten faces of other crystals ionisation energies were on average 0.8 eV too low in r²SCAN and 0.4 eV off in HSE06, and up to 1.7 and 1.1 too low."}, "notes": ["The slab was started in the crystal's magnetic order, and no other was tried at the face.", "The moments are sizes, for each element's outermost atoms, however deep those lie. Each is within a sphere whose radius is about 0.4 of its atom's shortest bond, so a change in that bond at the face changes the value by that alone.", "The cut breaks 6.4 Cs–Br (3.66 to 3.94 Å) and 4.3 Eu–Br (2.98 Å) bonds per nm², for the two new faces together.", "The slab's atoms weren't shaken in DFT, so any distortion that orders the orbitals at the face may have been missed. In our tests with a U on six faces whose ions have a choice of orbitals, shaking lowered two surface energies, by 12 and 23%.", "The slab is bare and stoichiometric. A learned potential (PET-OMat) chose its cut and starting positions, from which r²SCAN+rVV10 relaxed it, with its middle held. A reconstruction may have been missed.", "The remaining notes are on the crystal's structure and ground state.", "r²SCAN can make the volume of a compound of divalent Eu 5% too small.", "r²SCAN puts europium's filled 4f states too high, so the real gap may be much wider than r²SCAN's.", "r²SCAN+rVV10 can choose the wrong magnetic order, or give one to a crystal that really has none."], "caution": "The crystal's structure or ground state is in some doubt; see the notes after the results.", "values": {"surface_energy_J_per_m2": 0.32, "ionisation_energy_eV": 3.74, "electron_affinity_eV": 2.41, "ionisation_energy_hse06_eV": 5.54, "electron_affinity_hse06_eV": 2.22, "gap_at_face_eV": 1.34, "tensile_surface_stress_averaged_over_directions_N_per_m": 0.1, "outer_atoms_move_out_from_slab_middle_A": {"Br": -0.27}, "moment_within_spheres_of_topmost_atoms_μB": {"Eu": 6.88}, "their_moment_within_spheres_in_the_crystal_μB": {"Eu": 6.89}}, "structure": {"cell": {"a": 8.345, "b": 11.693, "c": 8.01}, "sites": [["Cs", "4c", 0.0612, 0.25, 0.4818], ["Eu", "4a", 0, 0, 0], ["Br", "4c", 0.4924, 0.25, 0.5681], ["Br", "8d", 0.1998, 0.5352, 0.6959]], "relaxed_in": "r²SCAN+rVV10", "starting_structure": "a measured one from the Crystallography Open Database", "slab": {"atoms": 60, "thickness_A": 25.0, "surface_cell": {"a": 8.01, "b": 11.69, "gamma": 90.0}}}, "ground_state": {"method": "r²SCAN+rVV10", "program": "our DFT code", "energy_above_hull_meV_per_atom": 19, "magnetic_order": "ferromagnetic", "kind_of_order_is_decided_in_this_method": false}, "notes_on_the_results": {"notes": ["The band edges in HSE06 rest on its gap for the crystal, of 3.32 eV. With divalent europium this gap depends on the code: VASP's is usually about 0.3 eV narrower than our DFT code's.", "The remaining notes are on the crystal's structure and ground state.", "The magnetic order is undecided, since the lowest states are too close to rank with confidence.", "The gap depends on the order: in r²SCAN+rVV10 and on the same k-points, another state, with opposed spins and no net moment, has a gap that is 0.08 eV wider."]}, "run_times": {"this_property": ["The learned potential PET-OMat, first guess at the structure, which DFT may not use (20 atoms): 11 s on 4 vCPUs (AMD EPYC).", "The learned potential PET-OMat, screening and relaxations of candidate slabs, 4 runs (at most 96 atoms): from 38 s (1 face) to 5.5 min (12 faces) on 16 vCPUs (AMD EPYC), summing to 8.3 min.", "Our DFT code, r²SCAN+rVV10 single point, 16 runs (spin-polarised): from 14 s (20 atoms, 3×3×3 k-mesh) to 1.8 min (60 atoms, 6 k-points, cell with vacuum) on 16 vCPUs (AMD EPYC), summing to 12 min.", "Our DFT code, r²SCAN+rVV10 relaxation in a fixed cell, 8 runs (4 k-points, spin-polarised, cell with vacuum): from 34 s (20 atoms, 4 steps) to 2.0 min (60 atoms, 5 steps) on 16 vCPUs (AMD EPYC), summing to 11 min.", "Our DFT code, r²SCAN+rVV10 single point with band energies, 5 runs (spin-polarised): from 14 s (20 atoms, 12 k-points, bands at 1 k-point) to 5.9 min (60 atoms, 6 k-points, bands at 14 k-points, cell with vacuum) on 16 vCPUs (AMD EPYC), summing to 17 min.", "Our DFT code, HSE06 single point with band energies (20 atoms, 12 k-points, bands at 1 k-point, spin-polarised): 35 s on 32 vCPUs (AMD EPYC).", "Our DFT code, HSE06 single point, 4 runs (4 k-points, spin-polarised, cell with vacuum): from 70 s (20 atoms) to 4.2 min (40 atoms) on 16 vCPUs (AMD EPYC), summing to 11 min.", "Together these used 16 vCPU-hours.", "These runs were for 4 cuts of its faces together."]}}